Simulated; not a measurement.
{"formula": "HfFe2Pd9", "space_group": "P4/mmm", "property": "magnetic ground state among collinear orders", "method": {"name": "r²SCAN", "program": "dft", "known_error": "On metals of V to Ni other than oxides and halides in our tests, it told rightly whether a magnet has a net moment or is an antiferromagnet in 82 of 96, made strong magnets' net moments 14% too large on average, and gave moments to 13 of 22 that have no magnetic order. Its competing phases and elements may have used any of our builds. Put on one zero, their energies agreed within 0.13 meV per atom in nine of ten, but about one magnetic run in fifty ended in another state."}, "notes": ["The moments are spins alone, and a site's is that within a sphere whose radius is about 0.4 of its atom's shortest bond.", "A label such as Pd1 counts that element's sites, in the structure's order.", "The values with spin–orbit coupling rest on a further run, with no atom moved and the spins started along c. All the others leave it out.", "Moments that are too large can reverse the polarisation's sign, as they do in iron.", "r²SCAN puts the magnetic metals Cr, Fe and Co too low in energy beside many of their compounds, so one that has been made can seem unstable, most of all where that element is among its competing phases.", "In our tests r²SCAN made most magnetic metals' net moments too large, a few by over half. A weak moment can be several times too large, and even a large one may not be real."], "caution": "Some of these results are doubtful; see the notes after them.", "values": {"magnetic_order": "ferromagnetic", "kind_of_order_is_decided_in_this_method": true, "net_moment_μB_per_formula_unit": 9.0, "magnetisation_T": 0.59, "site_moments_μB": {"Fe": 3.63, "Pd1": 0.06, "Pd2": 0.37, "Pd3": 0.3, "Pd4": 0.16}, "spin_polarisation_at_fermi_level_percent": -26, "with_spin_orbit": {"sizes_of_spin_moments_μB": {"Fe": 3.62, "Pd": {"from": 0.06, "to": 0.37}}, "net_spin_moment_μB_per_formula_unit": 8.97}, "without_it_on_the_same_k_points": {"sizes_of_spin_moments_μB": {"Fe": 3.63, "Pd": {"from": 0.06, "to": 0.37}}, "net_spin_moment_μB_per_formula_unit": 9.0}, "list_of_orders": [{"order": "parallel spins", "energy_meV_per_magnetic_atom": 0}, {"order": "spins opposed in all of the Fe–Fe pairs at 3.76 Å, none at 3.91 Å and none at 7.92 Å", "energy_meV_per_magnetic_atom": 13.6}, {"order": "spins opposed in none of the Fe–Fe pairs at 3.76 Å, none at 3.91 Å and all at 7.92 Å", "energy_meV_per_magnetic_atom": 14.7}, {"order": "spins opposed in none of the Fe–Fe pairs at 3.76 Å, half at 3.91 Å and none at 7.92 Å", "energy_meV_per_magnetic_atom": 19.9}]}, "structure": {"cell": {"a": 3.913, "c": 11.678}, "sites": [["Hf", "1a", 0, 0, 0], ["Fe", "2g", 0, 0, 0.3391], ["Pd", "1c", 0.5, 0.5, 0], ["Pd", "2e", 0, 0.5, 0.5], ["Pd", "2h", 0.5, 0.5, 0.3358], ["Pd", "4i", 0, 0.5, 0.1723]], "relaxed_in": "r²SCAN", "starting_structure": "a calculated one from the Alexandria database"}, "ground_state": {"method": "r²SCAN", "program": "dft", "energy_above_hull_meV_per_atom": 11}, "notes_on_the_results": {"notes": ["By their coarse meshes of k-points, the list's energies can be several meV off.", "The polarisation is averaged over about 0.1 eV, and is negative since it favours the minority spin.", "This is the lowest state found from 15 collinear starts. The list's distances and energies, per Fe, are from rougher runs with fewer k-points, on the structure relaxed from parallel spins. With the two compared states relaxed and with the full k-points, the best other state lies 11.3 meV per Fe higher. The list leaves out further states, from +26 up."]}}